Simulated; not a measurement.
{"what": "Modifying a surface, as before an etch: O replaced by 2 Br, on bare monoclinic ZrO₂(-111)", "coverage": "2 exchanges in the cell, which is 1.5 per nm², or 2/3 for each (1×1) cell of the unreconstructed face", "series": "The coverage changes, through 1, 2, 4, 7 and 9 in the cell.", "method": "Plane-wave PAW DFT in our DFT code, with a smooth cutoff centred on 570 eV, a Γ-centred 2×2 mesh, a dipole correction, and Gaussian smearing of 0.02 eV, extrapolated to zero. Slabs and gases were relaxed in r²SCAN+rVV10. RPBE, rev-vdW-DF2 and HSE06 are single points on the r²SCAN+rVV10 structures and lattice, and of those only rev-vdW-DF2 has dispersion. The cell keeps the untreated lattice, so a modified layer can be strained. Energies have no zero-point, thermal or spin–orbit terms, and none is a barrier. Each slab's energy had a search for lower electronic states, spin-polarised ones included (a lighter one in HSE06). Each gas is the lowest of a few shapes, in each functional's own lowest spin, which needn't be the measured ground state.", "starting_surface": "Zr₃₆O₇₂, over 133.1 Å². The slab was cut from the bulk crystal, with 3 trilayers, of which the lowest is held. Its back is bare and relaxed.", "search": "Basin hopping with short anneals, on the learned potentials PET-MAD-XS and PET-MAD-S (1.6), which have no spin, tried 5,860 structures, with the added atoms on the surface, in its bonds and beneath it. The lowest structures on like materials, at a lower coverage (repeated at other sites) and with other added elements were also tried here, first on a learned potential. The surface's own atoms could move, but none was added or lost beyond the exchange, which fixes only the net composition. A structure didn't count if a molecule had come off, if two like added atoms had bonded, if one lay among the held atoms, or if it stood over 6 Å above the starting top. DFT calculated 16 of them and relaxed 5, with PET-MAD-S choosing the optimiser's steps. The lowest in this cell needn't be the real surface's form, nor one that it can reach.", "known_errors": "This surface's values haven't been checked against measurements. On elemental metals, r²SCAN+rVV10 overbound 14 measured adatoms by a mean 12% of their bonds (0.41 eV), and RPBE erred by 5%. Against nine measured enthalpies of reactions among main-group gases, the bare electronic energies were off by a mean 2% (0.16 eV) in r²SCAN+rVV10, 8% in RPBE, 5% in rev-vdW-DF2 and 2% in HSE06. Against four of tungsten's fluorides, which also lack spin–orbit coupling, r²SCAN+rVV10 overbound by a mean 7% (0.9 eV). Removal energies haven't been checked against measurements, and aren't etch rates. They can jump by several eV between coverages, with how well the hole heals. Of about 1,600 whose remaining atoms another calculation also reached, a fifth were over 10% lower with the rest in its lowest known form. RPBE's removal energies can be far below the others'. In one test each on Si, TiN and HfO₂, relaxing the slabs in RPBE at its own volume raised them by 1, 5 and 19% (up to 0.65 eV), which closed under a fifth of that difference. A second search, twice as hard and from another seed, ended over 0.05 eV a cell above or below the first in 3 of 78 plain overlayers, and in 33 of 76 rebuilt layers. Those 33 differed by a median 3% of the mean reaction energy (0.04 eV), and four by over 10%. On the same structures and one k-point, VASP differed from our DFT code by a mean 0.7% in both 173 reaction energies (0.01 eV) and 100 removal energies (0.03 eV).", "lowest_structure_in_r²SCAN+rVV10": "The added atoms lie on the surface, and break none of its back bonds.", "reaction_energies_eV (negative is downhill)": [{"reaction": "O(surface) + 2 HBr(g) → 2 Br(surface) + H₂O(g)", "mean_from_the_starting_surface": {"r²SCAN+rVV10": -2.41, "RPBE": -1.24, "rev-vdW-DF2": -2.06, "HSE06": -2.0}, "methods_on_its_sign": "they agree", "mean_from_1_to_2_in_the_cell": {"r²SCAN+rVV10": -2.28, "RPBE": -1.1, "rev-vdW-DF2": -1.94, "HSE06": -1.87}}, {"reaction": "O(surface) + Br₂(g) → 2 Br(surface) + 1/2 O₂(g)", "mean_from_the_starting_surface": {"r²SCAN+rVV10": -0.97, "RPBE": 0.17, "rev-vdW-DF2": -0.52, "HSE06": -0.47}, "methods_on_its_sign": "they disagree, though the two with dispersion agree"}], "taking_off_an_atom": {"about": "The energy to take one atom of the surface into the gas, alone or with ligands from within 5 Å. PET-MAD-S ranked up to 12 unlike atoms that have enough within that reach, mostly with only their own and the nearest others, and DFT relaxed what the easiest of those left behind. That had no further search, so each value is an upper bound on its reaction's energy in this cell. A lone atom was taken from a modified site. Bonds and moves are net changes, since a like atom can drop into the hole. Only these products were tried.", "from_this_surface": [{"leaves_as": "ZrBr₄(g)", "its_unpaired_electrons_in_r²SCAN+rVV10": 0, "energy_eV": {"r²SCAN+rVV10": 8.8, "RPBE": 4.29, "rev-vdW-DF2": 7.7, "HSE06": 7.07}, "methods_on_the_sign": "they agree", "bonds_cut": {"Zr–O": 6, "Zr–Br": 8}, "its_ligands": "It had none of its 4 ligands, and took 4 from other atoms.", "atoms_tried": 1, "largest_move_of_the_rest_Å": 1.2, "with_the_rest_in_its_lowest_known_form": {"about": "Another calculation reached a lower structure of the remaining atoms, by taking ZrF₄ off the surface with O replaced by 2 F (2 in the cell). Getting there from this one may take several hops, which weren't calculated.", "energy_eV": {"r²SCAN+rVV10": 8.28, "RPBE": 3.78, "rev-vdW-DF2": 7.21, "HSE06": 6.54}}}]}, "the_modified_layer": {"about": "All in r²SCAN+rVV10, as means over each group. For the surface's own atoms, two numbers are the values before and after the modification. Bonds are judged by distance. A back bond joins two of the starting surface's atoms, other than H and terminal groups, and counts as broken once it's 25% longer or another atom has gone into it. ICOHP (more negative for a stronger covalent bond, and not a bond energy) and the bond order ICOBI come from our DFT code's own, still provisional projection, and compare only between bonds of the same elements. Bader's charges are left out where their basins are in doubt. Löwdin's depend on the projection, and show only trends.", "added_atoms": [{"atoms": "4 Br, bonded to 2 Zr", "height_over_those_Å": 2.14, "Bader_charge_e": -0.65, "Löwdin_charge_e": -0.32, "Br–Zr": {"length_Å": 2.839, "range_Å": [2.7, 3.13], "ICOHP_eV": -2.5, "ICOBI": 0.45}}], "lowest_and_highest_added_atom_over_the_starting_top_Å": [0.86, 1.11], "mean_distance_to_the_nearest_like_added_atom_Å": {"Br": 3.91}, "the_surface's_atoms": [{"atoms": "4 Zr, bonded to 1 Br of the added atoms", "rise_Å": -0.02, "Bader_charge_e": [2.65, 2.63], "change_of_Löwdin_charge_e": -0.06, "back_bonds_an_atom": {"before": 6.5, "kept": 6.0, "lost_in_the_exchange": 0.5}, "kept_back_bonds": {"to": "O", "length_Å": [2.169, 2.155], "ICOHP_eV": [-3.97, -4.04], "ICOBI": [0.522, 0.531]}}, {"atoms": "2 Zr, bonded to 2 Br of the added atoms", "rise_Å": 0.01, "Bader_charge_e": [2.65, 2.62], "change_of_Löwdin_charge_e": -0.1, "back_bonds_an_atom": {"before": 6.0, "kept": 5.0, "lost_in_the_exchange": 1.0}, "kept_back_bonds": {"to": "O", "length_Å": [2.188, 2.135], "ICOHP_eV": [-3.92, -4.3], "ICOBI": [0.531, 0.582]}}], "broken_back_bonds_in_the_cell": 0}, "levels_eV": {"about": "The edges are the highest filled and lowest empty levels on the mesh, from the vacuum over the top face. The whole slab's are often states of its untreated back. They are a thin slab's, which may be surface states, and aren't the bulk's ionisation energy or electron affinity.", "edges": {"r²SCAN+rVV10": {"before": {"whole_slab": [-6.85, -2.73]}, "after": {"whole_slab": [-6.99, -3.53]}}, "HSE06": {"before": {"whole_slab": [-7.54, -2.34]}, "after": {"whole_slab": [-7.52, -3.14]}}}, "rise_of_the_vacuum_level_over_the_held_atoms'_potential": {"r²SCAN+rVV10": 0.77, "RPBE": 0.77, "rev-vdW-DF2": 0.69, "HSE06": 0.77}}, "other_structures": {"others_that_r²SCAN+rVV10_relaxed_to_within_0.01_to_0.2_eV_a_cell": 2, "some_with_other_sites_or_bonds (which needn't be the next lowest)": [{"r²SCAN+rVV10_energy_above_this_one_eV_a_cell": 0.44, "added_atoms": "2 Br bonded to 1 Zr; 1 Br bonded to 2 Zr; 1 Br bonded to 3 Zr. Broken bonds of the surface's own: 0."}, {"r²SCAN+rVV10_energy_above_this_one_eV_a_cell": 0.81, "added_atoms": "4 Br bonded to 2 Zr. Broken bonds of the surface's own: 1. New ones: 2."}]}, "structure": {"about": "Relaxed in r²SCAN+rVV10, in Cartesian Å, and without its 63 deepest atoms.", "cell": [[11.97, 0.0, 0.0], [-4.981, 11.115, 0.0], [0.0, 0.0, 28.0]], "added": ["Br -2.91 10.58 11.92", "Br 8.18 3.33 11.85", "Br 1.19 10.10 11.69", "Br 0.45 2.67 11.67"], "others": ["O 6.64 6.33 10.80", "O 4.01 9.13 10.31", "O -2.29 5.53 10.26", "O 3.33 1.81 10.24", "O 3.93 5.38 10.21", "O 9.76 1.58 10.02", "O -1.50 9.00 9.95", "O 6.49 8.98 9.94", "Zr -0.65 11.05 9.93", "Zr -1.36 3.64 9.91", "Zr 5.17 7.28 9.90", "O 5.76 1.54 9.88", "O 0.14 5.20 9.85", "O 0.99 7.59 9.69", "Zr 5.23 10.73 9.60", "Zr -1.07 7.03 9.59", "Zr 4.54 3.37 9.57", "Zr -3.57 9.48 9.49", "Zr 7.69 2.07 9.48", "Zr 7.75 5.55 9.39", "O 0.23 0.22 9.36", "Zr 2.04 5.76 9.36", "O 6.48 3.91 9.25", "Zr 2.25 9.16 9.23", "Zr 1.53 1.77 9.22", "O 8.09 0.05 8.88", "O -3.21 7.48 8.86", "O 2.47 3.76 8.82", "O 8.94 3.65 8.66", "O -2.34 11.09 8.64", "O 3.29 7.36 8.61", "O 0.48 10.20 8.44", "O -0.20 2.83 8.42", "O 6.11 6.61 8.29", "O 5.19 10.31 7.64", "O -1.07 6.68 7.63", "O 4.51 2.90 7.61", "O -3.99 9.41 7.29", "O 7.31 1.99 7.29", "O 1.66 5.71 7.27", "O 2.46 9.30 7.08", "O 1.78 1.88 7.08", "O 8.11 5.60 7.06"]}, "run_times": ["r²SCAN+rVV10 relaxation of the starting surface in our DFT code, with other functionals' single points (108 atoms): 527 s on 16 vCPUs (AMD EPYC).", "r²SCAN+rVV10 relaxations of a gas in our DFT code, with other functionals' single points, 5 runs (2 to 5 atoms): 143 to 800 s each on 8 vCPUs (AMD EPYC, Intel Xeon).", "relaxations with the treatment undone, on the learned potential PET-MAD-S (1.6): 98 s on 16 vCPUs (Intel Xeon 6975P-C).", "HSE06 single points in our DFT code, from r²SCAN+rVV10's states, 2 runs (108 to 110 atoms): 49 to 67 s each on one H200.", "basin hopping on the learned potentials PET-MAD-XS and PET-MAD-S (1.6), 2 runs (110 atoms): 1,202 to 1,446 s each on 16 vCPUs (AMD EPYC, Intel Xeon).", "r²SCAN+rVV10 relaxations of a coverage's candidates in our DFT code, with other functionals' single points (110 atoms): 2,277 s on 16 vCPUs (AMD EPYC).", "relaxations with a learned potential, and not DFT, 3 runs (110 atoms): 1 s each on one shared H100.", "r²SCAN+rVV10 relaxations of the surfaces that products leave behind, in our DFT code, with other functionals' single points (105 atoms): 417 s on 16 vCPUs (AMD EPYC)."]}